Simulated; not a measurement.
{"formula": "AlN", "space_group": "P6_3mc", "property": "point defect", "of": {"defect": "Zn on Al's site"}, "method": {"name": "HSE06 supercell at one k-point, with the atoms relaxed from where r²SCAN left them after a search in PBEsol, and corrected for its size, with r²SCAN's changes of energy in a larger supercell of 156 atoms", "program": "VASP 6.6.1, with our DFT code for the band gap and the permittivities, and pydefect 0.10.1 for the correction", "known_error": "Only two deep acceptors' levels were checked, which were 0.06 and 0.13 eV deeper than measured; it binds localised holes less deeply than our study in r²SCAN, by up to 2 eV in the widest gaps; those tests had no larger supercell and no relaxation in the hybrid. This method failed a later check on impurities of many sorts, though it would have passed without the cases in Ge. It missed 11 of 52 measured levels, and we allowed at most a fifth. With each missed one put at a band edge, it was off by 17% of the gap on average, and a guess of mid-gap by 24%. That leaves out 54 more, which it hadn't settled or hadn't been run for. Of the 33 in hosts other than Ge it missed 2, and was off by 9%, against that guess's 24%."}, "notes": ["Charges from +1 to −1 were calculated, in a supercell of 64 atoms whose images lie 9.6 Å apart. There, at one mean-value k-point, away from Γ, VASP relaxed eleven defect structures with PBEsol, and then, with r²SCAN, the best at each charge that the defect held. A relaxation stops, often at its first step in the second functional, once it is predicted to gain under 4 meV more in the first or 8 meV in the second, and that gain is counted. One that runs out of steps may have up to 50 meV left. The size correction (after Kumagai and Oba) uses a static permittivity of 7.7 to 9.1 by axis.", "No charge more negative than −1 was calculated, so any level at which this Zn takes electrons into its own s shell is missing. Each charge's spin was chosen at a k-point that splits degenerate levels, and in PBEsol unless another came close there, so a higher one may be the true one. Only the nearest neighbours are listed, so longer bonds may be left out.", "The remaining notes are on the crystal's structure and ground state.", "The gap in r²SCAN is typically 20 to 30% too narrow, by our tests."], "caution": "Some of these results are doubtful; see the notes after them.", "values": {"host_band_gap_eV": 5.6, "stable_charges": [1, 0, -1], "further_charges_may_be_stable": true, "transition_levels": [{"charges": "+1/0", "above_valence_band_eV": 0.17, "below_conduction_band_eV": 5.43}, {"charges": "0/-1", "above_valence_band_eV": 0.93, "below_conduction_band_eV": 4.67}], "capture_of_a_carrier": {"charge_before": 0, "captures": "electron", "zero_phonon_line_eV": 4.67, "relaxation_energy_eV": 0.63, "mean_phonon_energy_meV": 74, "huang_rhys_factor": 8.5, "classical_barrier_to_nonradiative_capture_eV": 6.53, "emission_peak_if_radiative_eV": 4.04, "emission_width_at_300_K_eV": 0.54}}, "measured": ["Measured on AlN (wurtzite, P63mc): defect level above the valence band 740 meV (film, for Zn, acceptor, photoluminescence).", "Measured on AlN (wurtzite, P63mc): defect level above the valence band 740 meV, or 0.74 eV (film, for Zn, acceptor, photoluminescence)."], "structure": {"cell": {"a": 3.107, "c": 4.979}, "sites": [["Al", "2b", "1/3", "2/3", 0], ["N", "2b", "1/3", "2/3", 0.3816]], "relaxed_in": "r²SCAN", "starting_structure": "a measured one from the Crystallography Open Database"}, "ground_state": {"method": "r²SCAN", "program": "our DFT code", "energy_above_hull_meV_per_atom": 0, "magnetic_order": "none"}, "notes_on_the_results": {"notes": ["VASP then relaxed the perfect cell and four of the defect's structures in HSE06, on the same lattice. The perfect cell's atoms hardly moved. The valence-band top is the perfect cell's highest level, moved by r²SCAN's step from its k-point to the true top, and the gap of 5.6 eV is HSE06's by our DFT code.", "With r²SCAN, VASP also relaxed the states that are stable or nearly so in a larger supercell, of 156 atoms whose images lie 12.3 Å apart, and corrected them likewise. That changed their energies by 0.00 eV at 0 and −0.02 eV at −1. HSE06 wasn't run in that cell, and its energies at those charges are given the same changes.", "As the Fermi level rises through the gap, the defect's charge goes from +1 to 0, then −1. (+1/0) lies 0.17 eV above the valence-band top and 5.43 eV below the conduction-band bottom. (0/−1) lies 0.93 eV above the valence-band top and 4.67 eV below the conduction-band bottom.", "Counting from the valence-band top, the study from r²SCAN's energies, in the same gap, has (0/−1) at 1.30 eV. That study's energy at a charge of 0 isn't plain r²SCAN's, whose self-interaction tends to spread a carrier. The trapped hole's energy is taken from its orbital, as calculated in the same structure without that carrier.", "At a charge of −1, it has 4 N at 2.02 Å, where Al had 4 N at 1.89 Å. At a charge of 0, with one unpaired electron and 53% of the atoms' spin on one N, it has 4 N at 1.97 to 2.18 Å, where Al had 4 N at 1.89 Å. At a charge of +1, with two unpaired electrons and 64% of the atoms' spin on three N, it has 4 N at 1.91 to 2.10 Å, where Al had 4 N at 1.89 Å.", "The defect's own relaxation in HSE06 gained 0.05 eV at +1, 0.03 eV at 0 and 0.01 eV at −1. With self-interaction taken out, the study in r²SCAN traps a hole 1.30 eV from the valence-band top, at a charge of 0. Methods can differ by half an eV or more on such a carrier, even on one structure.", "At a charge of 0 the defect can capture an electron from the conduction-band bottom, which frees 4.67 eV. The atoms then move, by 1.2 amu^½ Å in mass-weighted distance, and give 0.63 eV to phonons, so the emission peaks at 4.04 eV. Of that relaxation, 0.22 eV is the correction for the cell's size, mostly for the ions' polarisation beyond it. The motion and its forces are only those within the cell. By the forces that set off that motion, the phonons' mean energy is 74 meV, and so the Huang–Rhys factor is 8.5. That makes the band 0.51 eV wide at half its height in the cold, and 0.54 eV at 300 K. The two states' parabolas cross 6.5 eV up, which is the classical barrier to capture without light. Any error in HSE06's gap passes into these energies. Stiff modes rule the phonons' mean energy, so the Huang–Rhys factor is a lower bound. In our one test, HSE06 put the emission of C in GaN 0.6 eV too low.", "No starting structure put a second hole into the first one's distortion, so a state with two may lie lower than any here, which would deepen its level or add one.", "HSE06 often makes so wide a gap too narrow, by a few tenths of an eV or, in the widest, by over 2 eV, so levels may lie further from one edge or both than is given, and one just inside the true gap may be missed.", "The functionals r²SCAN, HSE06 and DD-RSH-CAM agree that this defect can turn negative (an acceptor level), but not on whether it can also turn positive (a donor level): in r²SCAN it is stable at a charge of 0 and −1; in HSE06 and DD-RSH-CAM at +1, 0 and −1. A level counts here however deep it is, and needn't dope the crystal. Further charges may be stable in each. Of the levels that can be compared, (0/−1) differs most: r²SCAN, HSE06 and DD-RSH-CAM put it 23%, 17% and 24% of the way up their gaps, and differ by 7% of the gap. These results aren't independent: each hybrid starts from r²SCAN's structures and spins and tries no other charge, and r²SCAN takes HSE06's band edges.", "Across a series of dopants on Al's site in this crystal, r²SCAN, HSE06 and DD-RSH-CAM mostly agree on the trend of the levels that all three give as values. Among 11 dopants, 52 pairs of those levels have the same charges and lie at least 5% of the gap apart in some functional, and all three put 49 of these pairs in the same order. That leaves out any level that one of them doesn't settle, on which they may agree less. On whether a dopant can turn positive, negative, both or neither anywhere in the gap, they agree for 10 of the 13 whose stable charges all three give.", "The remaining notes are on the crystal's structure and ground state.", "Only estimates put some other structures of this formula higher, so one may still be lower. They rest partly on a stored DFT result in our DFT code's r²SCAN, and partly on structures that a learned potential relaxed, and DFT didn't."]}, "run_times": {"this_property": ["Our DFT code, r²SCAN single point (4 atoms, 320 k-points): 4 s on 4 vCPUs (AMD EPYC).", "Our DFT code, HSE06 single point (4 atoms, 144 k-points): 3 s on 16 vCPUs (AMD EPYC).", "Our DFT code, r²SCAN single point with band energies (4 atoms, 600 k-points, bands at 4 k-points): 4 s on 4 vCPUs (AMD EPYC).", "Our DFT code, r²SCAN DFPT Γ-point phonons, permittivity and Born charges with their ground state (4 atoms, 320 k-points, further k-points of its own for the field's response): 8 s on 4 vCPUs (Intel Xeon).", "pydefect, finite-size charge corrections, 24 runs: 2 to 3 s each on 4 vCPUs, summing to 54 s.", "Its runs, timed or not, include those on the perfect crystal, and the semilocal search for the defect's structures."]}}